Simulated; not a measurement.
{"formula": "La3AgIn12", "space_group": "P4/mmm", "property": "orbital make-up of the electronic states", "method": {"name": "r²SCAN, with Löwdin's projections of the states", "program": "our DFT code", "known_error": "In our tests on 61 crystals, our DFT code and VASP agreed within 0.05 eV on a centre and 1 point on a share nine times in ten, but another choice of orbitals often changes a share by 10 to 60% of itself, and typically moves a centre by 0.1 eV, or by 0.3 for an early metal's d and 0.7 for a metal's p."}, "notes": ["Our DFT code projects the states on free atoms' orbitals, made orthogonal by Löwdin's method, and our own script averages over energy, so counts and shares are approximate.", "A shell's centre is the mean energy of the middle 80% of its filled states, over all its element's atoms, and its marks are the means around their 10% and 90% points. Its count includes its share of the bonds, so a formally empty shell has one too.", "Energies are from the Fermi level, and states are counted down to −12 eV, or −17 for La 5d, In 5s and In 5p. A shell may have gaps between its marks, so its centre is a mean and needn't be a level. Weight in a distant band can pull a mark far out, and the centre too.", "Densities of states are of both spins, and are converged to about 5%, except beside narrow peaks and in dips. Those at the Fermi level are averaged over about 0.1 eV, so beside a steep edge they take in its tail.", "The rest of the states lies in shells that aren't named, such as most elements' outer s, or in no orbital, as between the atoms. Most metals' empty p shells aren't projected on, so their neighbours' counts and shares take in part of that weight.", "The d shell of La is wide enough to take in part of the neighbours' states, so its weight in the filled states and at the Fermi level can be too high.", "The f shell of La is empty in the free atom, so its count is mixed in from other states, and its weight in the filled states and at the Fermi level depends much on the projection.", "These states are calculated without spin–orbit coupling, which would split In 5p."], "structure": {"cell": {"a": 4.715, "c": 18.797}, "sites": [["La", "1a", 0, 0, 0], ["La", "2g", 0, 0, 0.2595], ["Ag", "1b", 0, 0, 0.5], ["In", "1c", 0.5, 0.5, 0], ["In", "1d", 0.5, 0.5, 0.5], ["In", "2h", 0.5, 0.5, 0.2463], ["In", "4i", 0, 0.5, 0.1287], ["In", "4i", 0, 0.5, 0.3911]], "relaxed_in": "r²SCAN", "starting_structure": "a calculated one from the Alexandria database"}, "values": {"filled_shells": {"La 5d": {"electrons_per_atom": 2.5, "centre_eV": -2.08, "lower_mark_eV": -5.6, "upper_mark_eV": -0.4}, "La 4f": {"electrons_per_atom": 0.1, "centre_eV": -1.14, "lower_mark_eV": -3.7, "upper_mark_eV": -0.1}, "Ag 4d": {"electrons_per_atom": 9.8, "centre_eV": -5.05, "lower_mark_eV": -5.7, "upper_mark_eV": -4.0}, "In 5s": {"electrons_per_atom": 1.2, "centre_eV": -5.11, "lower_mark_eV": -8.0, "upper_mark_eV": -1.8}, "In 5p": {"electrons_per_atom": 1.8, "centre_eV": -2.8, "lower_mark_eV": -6.9, "upper_mark_eV": -0.6}}, "states_at_the_fermi_level_per_eV_per_atom": 0.34, "mean_states_per_eV_per_atom_in_ranges_from_the_fermi_level": {"−1.5 to 0 eV": 0.56, "−0.3 to 0 eV": 0.43, "0 to 0.3 eV": 0.4, "0 to 1.5 eV": 0.51}, "shares_at_the_fermi_level_percent": {"In 5p": 50, "La 5d": 23, "In 5s": 17, "La 4f": 5, "Ag 4d": 1, "the rest": 4}, "states_at_the_fermi_level_per_eV_per_atom_of_its_element": {"La 5d": 0.43, "La 4f": 0.1, "Ag 4d": 0.044, "In 5s": 0.076, "In 5p": 0.23}}, "ground_state": {"method": "r²SCAN", "program": "our DFT code", "energy_above_hull_meV_per_atom": 36, "magnetic_order": "none"}, "notes_on_the_results": {"notes": ["Within 1.5 eV of the Fermi level the density of states, per eV and atom and averaged over about 0.1 eV, is highest (0.75) at −1.30 eV. It stays above half of that from −2.33 to −0.03 eV, which reaches beyond those 1.5 eV. Within 1.5 eV of the Fermi level it is lowest (0.31) at +0.30 eV."]}, "run_times": {"this_property": ["Our DFT code, r²SCAN single point with density of states (16 atoms, 192 k-points, 784-point k-mesh for the density of states): 49 s on 16 vCPUs (AMD EPYC)."]}}